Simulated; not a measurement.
{"formula": "CsAg2InBr6", "space_group": "R3", "property": "relaxed structure and formation energy", "method": {"name": "r²SCAN+rVV10", "program": "dft"}, "notes": ["The hull is built from a list of measured and predicted phases of these elements, in the same method. Most of those were relaxed by a learned potential and then loosely by DFT, which in a few left the potential's cell as it was.", "In our tests the cohesive energies of 22 transition metals missed by 0.4 eV per atom on average, and a compound carries its elements' errors in proportion.", "A label such as Ag1 counts that element's sites, in the structure's order.", "The formation energy is relative to bcc Cs, fcc Ag, fcc In and solid Br₂.", "Our list of phases has no other structure of this formula, so none was compared.", "r²SCAN+rVV10 puts Cu's and Ag's filled d levels too high, so such a compound's gap is typically 1 to 2 eV too narrow, and can close."], "structure": {"cell": {"a": 7.261, "c": 20.26}, "sites": [["Cs", "3a", 0, 0, 0], ["Ag", "3a", 0, 0, 0.1985], ["Ag", "3a", 0, 0, 0.7291], ["In", "3a", 0, 0, 0.5435], ["Br", "9b", 0.01, 0.3605, 0.1369], ["Br", "9b", 0.1276, 0.7892, 0.2944]], "relaxed_in": "r²SCAN+rVV10", "before_relaxation": {"source": "a calculated one from the Alexandria database", "space_group": "R3", "cell": {"a": 7.43, "c": 20.673}, "sites": [["Cs", "3a", 0, 0, 0], ["Ag", "3a", 0, 0, 0.2009], ["Ag", "3a", 0, 0, 0.7293], ["In", "3a", 0, 0, 0.5411], ["Br", "9b", 0.0112, 0.3594, 0.1358], ["Br", "9b", 0.125, 0.7813, 0.2917]]}}, "values": {"formation_energy_eV_per_atom": -0.955, "energy_above_hull_meV_per_atom": 71, "cohesive_energy_eV_per_atom": 2.82, "band_gap_eV": 1.48, "gap_is_direct": false, "least_direct_gap_eV": 1.55, "density_g_per_cm3": 5.08, "volume_Å3_per_atom": 30.83, "magnetic_order": "none", "dimensions_of_bonding": 3, "is_polar": true, "nearest_neighbours_Å": {"In–Br": 2.69, "Ag–Br": 2.83, "Cs–Br": 3.42}, "neighbours": {"Cs": "9 Br (3 at 3.42, 3 at 3.79 and 3 at 4.01 Å) and 1 Ag at 4.02 Å [3 more Br at 4.65 Å]", "Ag1": "6 Br (3 at 2.87 and 3 at 2.90 Å)", "Ag2": "6 Br (3 at 2.83 and 3 at 2.93 Å)", "In": "6 Br (3 at 2.69 and 3 at 2.73 Å) [InBr₆ octahedron, angles 82 to 103°]", "Br1": "1 In at 2.73 Å, 2 Ag at 2.83 and 2.87 Å and 1 Cs at 3.79 Å", "Br2": "1 In at 2.69 Å, 2 Ag at 2.90 and 2.93 Å and 2 Cs at 3.42 and 4.01 Å"}, "shortest_distances_of_other_pairs_Å": {"Ag–In": 3.76}, "lowest_mixture_of_other_formulas": [{"formula": "Cs3In2Br9", "space_group": "P6_3/mmc", "share_of_atoms": 0.467, "formation_energy_eV_per_atom": -1.537, "structure_is_from": "Alexandria"}, {"formula": "AgBr", "space_group": "Fm-3m", "share_of_atoms": 0.4, "formation_energy_eV_per_atom": -0.436, "structure_is_from": "the Materials Project"}, {"formula": "InBr3", "space_group": "C2/m", "share_of_atoms": 0.133, "formation_energy_eV_per_atom": -1.007, "structure_is_from": "the Materials Project"}], "energy_above_that_mixture_meV_per_atom": 71}, "notes_on_the_results": {"notes": ["DFT reaches this structure both by itself and after a learned potential has taken the relaxation's first steps. No distortion of lower symmetry was looked for, except any that an order of spins or orbitals brings, so the crystal may be unstable against one.", "Through its 6 Br, Ag1 shares edges with 3 In, and corners with 6 Ag (Ag–Br–Ag 123 to 168°). Through its 6 Br, Ag2 shares a face with 1 In, and corners with 6 Ag (Ag–Br–Ag 123 to 168°) and 3 In. Through its 6 Br, In shares a face with 1 Ag, edges with 3 Ag, and corners with 3 Ag. That count leaves out Cs.", "No moments survive from a start with parallel spins.", "The band gap is indirect, from a point near k = (0, 0.02, 0.53) to Γ. At their nearest, the two edges' k-points lie 0.17 Å⁻¹ apart. The least direct gap lies at a point near k = (0, 0, 0.13). Here k is in the reciprocal axes of the conventional cell."], "on_the_method": {"known_error": "On compounds with a large volume per atom in our tests, it missed measured formation enthalpies by 0.06 eV per atom and volumes by 1.7% on average. Its competing phases and elements may have used any of our builds. Put on one zero, their energies agreed within 0.13 meV per atom in nine of ten, but about one magnetic run in fifty ended in another state."}}, "run_times": {"relaxation_and_ground_state": ["The learned potential PET-MAD, first guess at the structure, which DFT may not use (10 atoms): 9 s on 4 vCPUs (AMD EPYC).", "r²SCAN+rVV10 single point, 3 runs (10 atoms): from 12 s (3×3×3 k-mesh, spin-polarised) to 22 s (5×5×5 k-mesh) on 4 vCPUs (Intel Xeon), summing to 48 s.", "r²SCAN+rVV10 relaxation, 2 runs (10 atoms): 16 s (25 k-points, 4 steps) and 21 s (3×3×3 k-mesh, 6 steps) on 4 vCPUs (Intel Xeon).", "r²SCAN+rVV10 single point with band energies (10 atoms, 50 k-points, bands at 37 k-points): 6 s on 16 vCPUs (Intel Xeon).", "r²SCAN+rVV10 single point with band energies, 4 runs (10 atoms, 50 k-points): from 10 s (bands at 4 k-points) to 26 s (bands at 31 k-points) on 4 vCPUs (Intel Xeon), summing to 67 s.", "Together these used 12 vCPU-minutes."]}}